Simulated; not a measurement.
{"fragment": "Si", "formula": "Si", "face": "W(110)", "about": "Part of a network of reactions for the thermal atomic layer deposition of W on itself. The slab was cut from the crystal at rev-vdW-DF2's lattice (a = 3.172 Å), and is 6.7 Å thick, with its lowest 50% of atoms held. In rev-vdW-DF2's tests of this slab with Cl, CO and an adatom, a finer k-mesh than the energies' moved an energy of adsorption by up to 0.04 eV (2.1%), a wider cell (where the site was the same) by 0.010 eV (0.5%), and more held layers by 0.02 eV (0.8%), where the percentages are of those energies' mean size.", "method": "Plane-wave PAW DFT. rev-vdW-DF2 made the structures and vibrations, from starts that learned potentials proposed, and r²SCAN+rVV10, optB88-vdW and RPBE are single points on those structures. optB88-vdW is close kin to rev-vdW-DF2, so their agreement shows little, and RPBE has no dispersion, so it binds large fragments too weakly. A star marks what is adsorbed. Each fragment is alone in its cell on a clean face, where a film that grows is crowded and rough. Energies are electronic, with no zero-point energy unless they say so. The slab is W64, with its lowest 32 atoms held, in a cell of 1.14 nm² by 22.5 Å, with a dipole correction. Its k-mesh is 3×3 for structures and 3×3 for energies, which are extrapolated from a Gaussian smearing of 0.2 eV. Each energy had a search for lower electronic states. rev-vdW-DF2's also tested for a magnet, and the other methods have spin only where it found one. Free molecules and solids were relaxed in rev-vdW-DF2 too, in cells and meshes of their own, and each method has one cutoff for them and the slab. Atoms count as bonded within 1.22 times the sum of their covalent radii plus 0.1 Å, and hollows of different stacking aren't told apart. Wavenumbers are with the slab held still, so by the reduced mass the stretch of a bond to one of its atoms is too low, by up to about half where that atom is much the lighter.", "search": "The learned potential PET-MAD relaxed 32 starts, which were made by docking it at random sites. Another learned potential relaxed 48 more starts. DFT relaxed 1 of the proposed structures.", "known_errors": ["Against 9 binding energies of H, O and small molecules on Ru, Rh and Ir, derived from measurements, the mean absolute error was 0.33 eV (29% of the mean size) in rev-vdW-DF2, 0.49 (43%) in r²SCAN+rVV10, 0.33 (29%) in optB88-vdW and 0.29 (25%) in RPBE. In rev-vdW-DF2, all of them were too strong. RPBE's error is mostly that of NH₃ and two alkanes, which it binds too weakly or not at all. In rev-vdW-DF2, 7 differences between them of over 0.2 eV (0.61 on average) were 25% off, and 100% had the right sign. So rev-vdW-DF2 missed our pass mark (0.2 eV and 25%, with differences under 50% off and 85% right in sign). Trends between faces are barely tested. No measured case had a halogen, a precursor or a large ligand, or was on Mo or a compound.", "No measured case had B, Si, P, a bare cluster or a C–C scission, and the error in an energy of formation grows with each atom.", "A random 75 early fragments were searched again, about three times as hard and from another seed. In rev-vdW-DF2 that found a state over 0.1 eV lower (3% of a mean formation energy) in 6 of them, by at most 0.8 eV. The larger ones among them had had about 50 to 65 starts on PET-MAD, where later ones have 112."], "formation_energy_eV": {"reaction": "SiH4(g) → Si* + 2 H2(g)", "rev-vdW-DF2": -1.29, "r²SCAN+rVV10": -1.42, "optB88-vdW": -1.15, "RPBE": -1.03, "range": "0.39 eV, 32% of their mean size (0.27 eV without RPBE)", "signs": "agree"}, "in_rev-vdW-DF2": {"bonded": "Si to 4 W", "bonds_to_the_slab_Å": {"Si1–W(s)": [2.45, 2.45, 2.81, 2.81]}, "bader_charge_e": -0.27, "work_function_eV": {"clean": 5.02, "with_it": 5.03}, "d_band_centre_of_the_bonded_atoms_when_clean_eV": 0.0, "largest_move_of_a_slab_atom_Å": 0.09, "wavenumbers_cm-1": "139 270 329", "structure_Å": "Si1 0.00 0.00 1.80; W(s) 1.80 -1.28 0.06; W(s) 0.97 1.36 0.01; W(s) -0.96 -1.37 0.01; W(s) -1.80 1.27 0.06"}, "run_times": ["a search for a fragment's poses with the learned potential PET-MAD (65 atoms): 75 s on 16 vCPUs (Intel Xeon).", "relaxations with a learned potential, and not DFT (65 atoms): 4 s on one shared H100.", "rev-vdW-DF2 relaxation of a slab, 2 runs (64 to 65 atoms): 78 to 238 s each on 16 vCPUs (Intel Xeon).", "rev-vdW-DF2 single point on a slab, with a search for lower electronic states, 3 runs (64 to 65 atoms): 35 to 375 s each on 16 vCPUs (AMD EPYC).", "r²SCAN+rVV10 single point on a slab, with a search for lower electronic states, 2 runs (64 to 65 atoms): 124 to 196 s each on 16 vCPUs (AMD EPYC, Intel Xeon).", "optB88-vdW single point on a slab, with a search for lower electronic states, 2 runs (64 to 65 atoms): 44 to 75 s each on 16 vCPUs (AMD EPYC).", "RPBE single point on a slab, with a search for lower electronic states, 2 runs (64 to 65 atoms): 36 to 45 s each on 16 vCPUs (AMD EPYC).", "rev-vdW-DF2 force constants of an adsorbate by finite differences in the DFT code (65 atoms): 196 s on 16 vCPUs (Intel Xeon)."]}